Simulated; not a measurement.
{"film": "amorphous In–Ga oxide (In:Ga = 1:5)", "defect": "an oxygen vacancy", "method": "Plane-wave PAW DFT in VASP 6.6.1, with the potentials In_d, Ga_d_GW, Zn, O and H, at 450 eV, in a periodic amorphous cell of about 72 metal atoms, made self-consistent at the one k-point (¼, ¼, ¼). Each run begins with a rough one in PBEsol, which in a charged cell gives a BRMIX warning, as it starts from neutral atoms. Every run is a single point at a structure that r²SCAN relaxed in our DFT code, in a cell that a learned potential had quenched. A defect's structure is a minimum from a search about one site. It needn't be the lowest there, nor its charge the stable one. The cell has one defect for about 100 O, and a uniform background cancels any charge. Its O are matched to the perfect film's by the least movement, which also names any vacant site, and a distance from the defect is from the nearest of that site and its H. r²SCAN and LAK are meta-GGAs, and HSE06 is a screened hybrid. A shift is a core electron's binding energy, as XPS sees it, less its element's mean in the perfect cell. An initial-state shift has no hole, and is that of the depth of r²SCAN's 1s level, for the metals too. A shift with the hole comes from the cost in total energy of taking an electron from one atom's O 1s, In 3d, Ga 2p or Zn 2p shell and out of the cell, while the valence electrons relax, without spin, and the atoms and the other core electrons are held. That cost less the 1s level's depth is set against its mean over eight O, or two atoms of that metal, drawn at random from the perfect cell, and the difference is added to the initial-state shift. A defect's cell is aligned with the perfect one on the levels of the half of the atoms that lie furthest from the defect. The atoms described are any hydroxyl's O, the nearest metal to any H on metal and, where electrons are trapped, the nearby metal or pair of metals whose spheres gain most s electrons in r²SCAN. Beside an H, those must also match the metals that hold the electrons in our DFT code. If that leaves no O or no metal, the most changed one is added, which is that within 4 Å whose 1s level the defect moves most, up or down. In, Ga and Zn count as bonded to O within 2.65, 2.35 and 2.5 Å, and to H within 2.45, 2.2 and 2.25, and H to O within 1.3.", "film's_making": "The film is modelled by 8 cubic, periodic and stoichiometric cells of 180 atoms, with no surface and no hydrogen of their own. A learned potential cooled each from a melt, at 10 K/ps from 1,900 to 700 K, at no pressure. r²SCAN relaxed the cells to zero pressure, though a cube keeps a shear stress of about 1 GPa, and aged them: it put a vacancy (neutral, and +2) or a proton at each O, or a hydride beside each metal atom, relaxed, undid that and relaxed again, and kept any form that was over 0.04 eV lower with no O–O or metal–metal bond. A wider search can still find lower ones. A sputtered or ALD film isn't made so, and its structure may differ.", "known_errors": "An initial-state shift can have the wrong sign beside a defect: in our first 450 or so defects, r²SCAN's hole added 0.4 to 1.0 eV at a hydroxyl, and took 0.3 to 1.0 eV from a metal with trapped electrons, 0.2 ± 0.1 from a hydride's metal and 0.1 ± 0.2 from an O beside a vacancy. Beside a charged defect that was alone, with no free carriers, the shifts would be roughly 0.2 eV higher for each positive charge and lower for each negative one, which can be 100% of them, and that isn't added. The few drawn atoms leave the zero of the shifts with a hole unsure by about 0.04 eV, or 8% of a shift of 0.5 eV. In five defects' cells, a cutoff of 600 eV or four k-points moved r²SCAN's shifts by at most 0.01 eV, or 2% of their mean size. Between gases, such shifts were within about 5% of those of PySCF with all electrons, though each metal had only two or three gases. No larger cell was tried, and no second code has repeated a film.", "lab_check": "Against hydroxyls' measured O 1s shifts in eight crystalline hydroxides and oxyhydroxides, r²SCAN's were 14% (0.16 eV) off on average, mostly too small, which passes our bar of 25%. LAK's and HSE06's were 12% off. In amorphous InGaZnO₄, ZnGa₂O₄ and ZnAl₂O₄, seven separations of O 1s from a metal's line, less the same in that metal's own oxide, were 92% (0.23 eV) off in r²SCAN, which misses that bar, though the sources themselves scatter by 0.1 to 0.3 eV. The shifts of metal–metal bonds in GaSe and InSe had the right sign and were 33% too small, but are too few for a test. No shift at a vacancy or a hydride was checked.", "series": "XPS shifts: oxygen vacancies in amorphous In–Ga oxide (In:Ga = 1:5)", "cell": {"name": "cell 6, site 141", "atoms_with_no_defect": "In12 Ga60 O108", "side_Å": 13.13, "film's_density_g/cm³": 5.5}, "charge": "+2", "metals_about_the_vacant_site_in_the_perfect_film": "InGa2", "atoms_within_4_Å_of_the_defect_or_described_below,_by_their_numbers_in_this_cell,_xyz_in_Å": "the vacant site: 0.00 0.00 0.00; Ga 14: 1.33 1.54 0.28; O 126: 1.90 -0.05 1.13; Ga 20: 1.49 -1.82 0.68; In 2: -2.11 1.30 0.19; O 132: -1.53 0.54 1.98; O 167: -0.29 2.44 0.79; O 102: -2.42 -0.23 -1.31; O 156: 1.58 -2.17 -1.13; O 152: 1.90 1.72 -1.51; O 79: -1.26 2.20 -1.69; O 80: 0.24 -2.84 1.44; O 118: -1.24 -3.03 -0.96; Ga 49: -2.21 0.98 -2.67; Ga 32: -0.62 1.64 3.15; Ga 52: -2.62 -2.03 -1.71; O 128: -2.63 -2.31 1.47; Ga 19: 0.38 -3.39 -1.75; O 96: 2.31 2.97 0.80; Ga 12: -1.42 -3.55 0.85", "about_this_form": ["The film doesn't go back once this defect is undone, so its changes include a lasting rearrangement."], "atoms": [{"line": "O 1s of atom 126", "is": "the most changed O within 4 Å", "neighbours_(and_how_many_O_each_metal_has)": "Ga at 1.88 Å (4 O), Ga at 1.89 Å (4 O), Ga at 1.98 Å (4 O)", "from_the_defect_Å": 2.21, "in_the_perfect_film": "Ga at 1.78 Å (4 O), Ga at 1.79 Å (4 O)", "moved_from_there_Å": 0.62, "initial-state_shift_in_r²SCAN_eV": 1.09, "of_which_the_change_from_the_perfect_film_eV": 2.12, "shift_with_the_hole_eV": {"r²SCAN": 1.05, "LAK": 1.07, "HSE06": 1.09}}, {"line": "Ga 2p of atom 20", "is": "the most changed metal within 4 Å", "neighbours": "O at 1.78, 1.84, 1.88 and 1.95 Å; nearest metal Ga at 2.76 Å", "from_the_defect_Å": 2.45, "in_the_perfect_film": "O at 1.79, 1.86, 1.87 and 1.89 Å; nearest metal Ga at 3.02 Å", "moved_from_there_Å": 0.59, "initial-state_shift_in_r²SCAN_eV": 0.6, "of_which_the_change_from_the_perfect_film_eV": 0.94, "shift_with_the_hole_eV": {"r²SCAN": 0.59, "LAK": 0.6, "HSE06": 0.62}}], "other_atoms_within_4_Å": {"columns": "the atom (and its neighbours), its distance from the defect in Å, its initial-state shift in r²SCAN, and the change in that from the perfect film, in eV", "rows": ["Ga 14 (4 O, was 5 O) 2.05 0.64 0.44", "In 2 (6 O, was 5 O) 2.49 0.23 0.35", "O 132 (InGa2) 2.56 -0.23 -0.14", "O 167 (InGa2, was Ga3) 2.58 0.36 0.15", "O 102 (InGa2) 2.76 0.24 0.01", "O 156 (InGa2) 2.91 0.51 0.36", "O 152 (InGa2) 2.97 0.21 0.41", "O 79 (InGa2, was Ga3) 3.05 0.13 -0.27", "O 80 (Ga3) 3.19 0.17 0.26", "O 118 (Ga3) 3.41 0.26 -0.04", "Ga 49 (4 O) 3.60 -0.03 -0.16", "Ga 32 (4 O) 3.61 -0.09 0.08", "Ga 52 (4 O) 3.73 -0.17 0.03", "O 128 (InGa2, was In2Ga2) 3.80 -0.99 -0.86", "Ga 19 (4 O) 3.84 0.09 -0.01", "O 96 (InGa2) 3.85 -0.28 -0.10", "Ga 12 (5 O) 3.92 -0.30 -0.32"]}, "initial-state_shifts_in_r²SCAN_of_the_cell's_107_O": {"mean_change_from_the_perfect_film_of_the_11_within_4_Å_eV": 0.17, "greatest_eV": {"here": 1.19, "at_the_same_sites_in_the_perfect_film": 0.89}, "number_over_+0.8_eV": {"here": 10, "at_the_same_sites_in_the_perfect_film": 1}}, "rough_addition_to_the_shifts_beside_the_defect_if_it_were_alone,_with_no_background_or_free_carriers,_as_a_point_charge_in_the_film's_calculated_static_permittivity_eV": 0.43, "mean_seconds_for_one_hole_on_16_vCPUs,_with_the_last_two_starting_from_r²SCAN's_orbitals": {"the start in PBEsol": 310, "r²SCAN": 396, "LAK": 408, "HSE06": 2637}, "run_times": ["r²SCAN ground state, with core levels and field gradients, in VASP, 2 runs (179 to 180 atoms): 537 to 748 s each on 16 vCPUs (Intel Xeon).", "single points with a core hole in r²SCAN, then LAK, then HSE06, in VASP, 2 runs (179 atoms): 2,746 to 4,762 s each on 16 vCPUs (Intel Xeon).", "LAK ground state, with core levels and field gradients, in VASP (179 atoms): 710 s on 16 vCPUs (AMD EPYC).", "HSE06 ground state, with core levels and field gradients, in VASP (179 atoms): 5,807 s on 16 vCPUs (Intel Xeon)."]}